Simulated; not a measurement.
{"formula": "NaYbP2S6", "space_group": "P-1", "property": "relaxed structure and ground state", "method": {"name": "BLYP", "program": "dft", "in_general": "The crystal is relaxed with density functional theory in a plane-wave PAW code, using BLYP, a GGA functional, with spin. DFT starts from a learned potential's guess (PET-MAD or PET-OMat) where that lies near the starting structure, and from the starting structure too where the guess goes far. A few collinear magnetic orders are tried wherever a moment survives, and the relaxation keeps the starting symmetry unless such an order lowers it. All this is at 0 K, for perfectly ordered crystals, without zero-point energy, spin–orbit coupling, a Hubbard U or long-range dispersion forces.", "caveats": ["The ground state's runs didn't search the filling of the open d or f shell, so a state of lower energy, perhaps with a gap, may have been missed."]}, "notes": ["Yb's 4f electrons are in the valence. Functionals often place such levels poorly, and we haven't tested BLYP on them."], "values": {"volume_Å3_per_atom": 25.87, "density_g_per_cm3": 2.89, "formation_energy_eV_per_atom": -0.794, "band_gap_eV": 0.0, "magnetic_order": "ferromagnetic", "net_spin_moment_μB_per_formula_unit": 0.99, "largest_atomic_spin_moment_μB": 0.49}, "structure": {"cell": {"a": 7.192, "b": 7.4, "c": 9.781, "alpha": 85.48, "beta": 86.15, "gamma": 87.39}, "sites": [["Na", "2i", 0.0202, 0.1144, 0.1976], ["Yb", "2i", 0.4715, 0.6085, 0.2343], ["P", "2i", 0.1532, 0.5348, 0.518], ["P", "2i", 0.4363, 0.8973, 0.937], ["S", "2i", 0.161, 0.5368, 0.7281], ["S", "2i", 0.2087, 0.802, 0.0568], ["S", "2i", 0.2023, 0.7803, 0.4142], ["S", "2i", 0.3257, 0.3381, 0.4365], ["S", "2i", 0.3604, 0.3112, 0.0654], ["S", "2i", 0.3739, 0.0307, 0.7548]], "relaxed_in": "BLYP", "starting_structure": "a measured one from the Crystallography Open Database", "before_relaxation": {"space_group": "P-1", "cell": {"a": 6.824, "b": 7.037, "c": 9.107, "alpha": 87.17, "beta": 87.62, "gamma": 88.3}, "sites": [["Na", "2i", 0.0317, 0.1023, 0.2323], ["Yb", "2i", 0.4727, 0.6186, 0.2441], ["P", "2i", 0.15, 0.536, 0.5269], ["P", "2i", 0.4341, 0.8913, 0.9355], ["S", "2i", 0.153, 0.5268, 0.7489], ["S", "2i", 0.2023, 0.7959, 0.059], ["S", "2i", 0.2029, 0.7916, 0.4293], ["S", "2i", 0.3329, 0.3335, 0.4425], ["S", "2i", 0.3536, 0.3193, 0.0595], ["S", "2i", 0.3762, 0.0191, 0.7402]]}}, "measured": ["Measured at an unlisted temperature: a = 6.824 Å, b = 7.037 Å, c = 9.107 Å, α = 87.17°, β = 87.62° and γ = 88.30° (Goh et al., Journal of Solid State Chemistry 160, 195, 2001; COD 1526108). The relaxed volume is 18.6% larger. In the measured cell, the relaxed fractional coordinates put the farthest atom 0.34 Å from its measured place."], "notes_on_the_results": {"notes": ["Relaxed NaYbP₂S₆: space group P-1, 20 atoms in the primitive cell, 25.87 Å³ per atom, 2.89 g/cm³", "Neighbours: Na has 6 S at 2.96 to 3.40 Å [1 more S at 3.83 Å]. Yb has 8 S (7 at 2.84 to 3.12 and 1 at 3.68 Å). P1 and P2 have 3 S at 2.04 to 2.08 Å and 1 P at 2.29 to 2.34 Å. S1 and S6 have 1 P at 2.04 to 2.06 Å, 1 Yb at 2.84 to 2.95 Å and 1 Na at 2.96 to 3.07 Å. S2 has 1 P at 2.07 Å, 1 Yb at 2.91 Å and 2 Na at 3.01 and 3.08 Å. S3 has 1 P at 2.04 Å, 1 Yb at 2.85 Å and 1 Na at 3.40 Å. S4 has 1 P at 2.04 Å and 2 Yb at 2.88 and 3.68 Å. S5 has 1 P at 2.08 Å, 2 Yb at 3.02 and 3.12 Å and 1 Na at 3.06 Å. The shortest Yb–P distance is 3.49 Å and Na–P 3.63 Å.", "DFT ends in this structure both from the starting structure and from a learned potential's guess.", "Formation energy: −0.794 eV per atom, from bcc Na (space group Im-3m), fcc Yb (space group Fm-3m), black P (space group Cmce; measured enthalpies usually start from red P or else from white P, which lies higher) and orthorhombic S₈ (space group Fddd).", "Magnetism: undecided, since the lowest states are too close to rank with confidence. One has opposed spins and no net moment, and the results here are for another, which is ferromagnetic, with a net moment of 0.99 μB per formula unit (μ₀M = 0.044 T). The moments within atomic spheres, whose radii are about 0.4 of each atom's shortest bond and so grow with it, are Yb 0.49, S1 0.04, S3 0.09, S4 0.05 μB.", "This is the lowest state found from 22 collinear starts. On the structure relaxed from parallel spins, rougher runs with fewer k-points give the states these energies in meV per Yb, by the share of Yb–Yb pairs that are opposed: parallel, 0; all at 4.96 Å, none at 7.11 Å and none at 7.19 Å, +1.2; none at 4.96 Å, none at 7.11 Å and all at 7.19 Å, +2.7; all at 4.96 Å, none at 7.11 Å and all at 7.19 Å, +3.2. With the full k-points, and relaxed only where that promised a gain, the best other state lies 1.1 meV per Yb higher. The list leaves out further states, from +3.4 up.", "Band gap (BLYP): none, so it is a metal. The density of states at the Fermi level, averaged over about 0.1 eV, is 0.90 per eV per atom. Its spin polarisation is 80%, in favour of the minority spin. It is on the verge of being a half-metal, and isn't counted as one: the majority spin has a gap of 2.74 eV, with the Fermi level within 0.05 eV of its lower edge."]}, "run_times": {"this_calculation": ["BLYP single point, 2 runs (20 atoms, 24 k-points, spin-polarised): 1.9 to 6.6 min each on 4 vCPUs (Intel Xeon).", "BLYP single point, 31 runs: from 9 s (20 atoms, 72 k-points, light settings) to 2.5 min (20 atoms, 192 k-points, spin-polarised) on 16 vCPUs, summing to 32 min.", "BLYP relaxation, 3 runs (20 atoms, spin-polarised): from 29 s (32 k-points, 2 steps) to 24 min (90 k-points, 20 steps) on 16 vCPUs, summing to 27 min.", "BLYP single point with band energies, 3 runs (20 atoms, 192 k-points, spin-polarised): from 97 s (bands at 39 k-points) to 3.8 min (bands at 259 k-points) on 16 vCPUs, summing to 8.2 min.", "Together these used 19 vCPU-hours."]}}